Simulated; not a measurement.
{"formula": "KTl2RuBr8", "space_group": "P2/m", "property": "relaxed structure and formation energy", "method": {"name": "r²SCAN+rVV10", "program": "our DFT code"}, "notes": ["A learned potential took the relaxation's first steps, and DFT finished it. No distortion of lower symmetry was looked for, except any that an order of spins or orbitals brings, so the crystal may be unstable against one.", "The values with spin–orbit coupling rest on a further run, with no atom moved. All the others leave it out. In our tests on six compounds, our DFT code and VASP differed by 0.01 eV per atom on average in the coupling's effect on the formation energy.", "The hull is built from a list of measured and predicted phases of these elements, in the same method. Most of those were relaxed by a learned potential and then loosely by DFT, which in a few left the potential's cell as it was.", "In our tests the cohesive energies of 22 transition metals missed by 0.4 eV per atom on average, and a compound carries its elements' errors in proportion.", "Without spin–orbit coupling, which lowers free atoms of Tl, Pb, Bi and Po, the cohesive energy is too high.", "The states at the Fermi level are averaged over about 0.1 eV.", "A label such as Br1 counts that element's sites, in the structure's order.", "The formation energy is relative to bcc K, hcp Tl, hcp Ru and solid Br₂.", "Our list of phases has no other structure of this formula, so none was compared."], "caution": "Some of these results are doubtful; see the notes after them.", "structure": {"cell": {"a": 6.213, "b": 8.898, "c": 7.105, "beta": 110.8}, "sites": [["K", "1a", 0, 0, 0], ["Tl", "2k", 0, 0.251, 0.5], ["Ru", "1b", 0, 0.5, 0], ["Br", "2m", 0.3013, 0, 0.7042], ["Br", "2n", 0.2445, 0.5, 0.7916], ["Br", "4o", 0.2501, 0.3037, 0.2263]], "relaxed_in": "r²SCAN+rVV10", "before_relaxation": {"source": "a calculated one from the Alexandria database", "space_group": "P2/m", "cell": {"a": 6.6, "b": 9.059, "c": 7.361, "beta": 109.55}, "sites": [["K", "1a", 0, 0, 0], ["Tl", "2k", 0, 0.2522, 0.5], ["Ru", "1b", 0, 0.5, 0], ["Br", "2m", 0.2798, 0, 0.6985], ["Br", "2n", 0.2356, 0.5, 0.7972], ["Br", "4o", 0.2327, 0.3064, 0.2176]]}}, "values": {"formation_energy_eV_per_atom": -0.79, "energy_above_hull_meV_per_atom": 70, "cohesive_energy_eV_per_atom": 2.8, "band_gap_eV": 0.0, "states_at_fermi_level_per_eV_per_atom": 0.58, "unenhanced_sommerfeld_coefficient_mJ_per_K2_per_mol_of_atoms": 1.37, "density_g_per_cm3": 5.37, "volume_Å3_per_atom": 30.6, "magnetic_order": "none", "formation_energy_with_spin_orbit_eV_per_atom": -0.77, "band_gap_with_spin_orbit_eV": 0.0, "states_at_fermi_level_with_spin_orbit_per_eV_per_atom": 0.59, "dimensions_of_bonding": 3, "is_polar": false, "nearest_neighbours_Å": {"Ru–Br": 2.47, "Tl–Br": 2.93, "K–Br": 3.24}, "neighbours": {"K": "8 Br (4 at 3.24, 2 at 3.27 and 2 at 4.10 Å) [2 more Br at 4.68 Å]", "Tl": "6 Br (2 at 2.93, 2 at 2.94 and 2 at 3.05 Å) [TlBr₆ octahedron, angles 72 to 101°]", "Ru": "6 Br (2 at 2.47 and 4 at 2.51 Å) [RuBr₆ octahedron]", "Br1": "2 Tl at 2.94 Å (99° apart) and 2 K at 3.27 and 4.10 Å", "Br2": "1 Ru at 2.47 Å and 2 Tl at 3.05 Å", "Br3": "1 Ru at 2.51 Å, 1 Tl at 2.93 Å and 1 K at 3.24 Å"}, "lowest_mixture_of_other_formulas": [{"formula": "Tl2RuBr6", "space_group": "P2_1/c", "share_of_atoms": 0.562, "formation_energy_eV_per_atom": -0.677, "structure_is_from": "Alexandria"}, {"formula": "KTlBr4", "space_group": "Pnna", "share_of_atoms": 0.25, "formation_energy_eV_per_atom": -1.072, "structure_is_from": "the Materials Project"}, {"formula": "K2RuBr6", "space_group": "I4/mmm", "share_of_atoms": 0.188, "formation_energy_eV_per_atom": -1.124, "structure_is_by_analogy": true}], "energy_above_that_mixture_meV_per_atom": 70}, "notes_on_the_results": {"notes": ["Through its 6 Br, Tl shares edges with 2 Tl and 2 Ru. Through its 6 Br, Ru shares edges with 4 Tl. That count leaves out K.", "The crystal's strongest bonds, judged by their lengths, formed layers before its relaxation, and now form a three-dimensional network. A bond that joins them, K–Br, has shortened from 4.52 to 4.10 Å.", "No lower state came from starting with parallel or opposed spins.", "In our runs, under 1% of the halogen-rich crystals that began from a measured structure were metals without moments. So the real crystal may distort, split its valences or take moments, and have a gap, though HSE06 seldom opened one in such a metal's own structure."], "on_the_method": {"known_error": "On compounds with a large volume per atom in our tests, it missed measured formation enthalpies by 0.06 eV per atom and volumes by 1.7% on average. Its competing phases and elements may have used any of our builds. Put on one zero, their energies agreed within 0.13 meV per atom in nine of ten, but about one magnetic run in fifty ended in another state."}}, "run_times": {"relaxation_and_ground_state": ["The learned potential PET-MAD, first guess at the structure, which DFT may not use (12 atoms): 15 s on 4 vCPUs (AMD EPYC).", "Our DFT code, r²SCAN+rVV10 single point, 3 runs (12 atoms): from 22 s (80 k-points, light settings) to 31 s (24 k-points, spin-polarised) on 4 vCPUs (Intel Xeon), summing to 76 s.", "Our DFT code, r²SCAN+rVV10 single point, 9 runs (light settings): from 5 s (12 atoms, 90 k-points) to 26 s (24 atoms, 45 k-points, spin-polarised) on 16 vCPUs, summing to 2.3 min.", "Our DFT code, r²SCAN+rVV10 relaxation, 2 runs (12 atoms): 21 s (252 k-points, 2 steps) and 29 s (120 k-points, 7 steps) on 16 vCPUs (Intel Xeon).", "Our DFT code, r²SCAN+rVV10 single point with band energies (12 atoms, 144 k-points, bands at 204 k-points): 30 s on 16 vCPUs (Intel Xeon).", "Our DFT code, r²SCAN+rVV10 single point with density of states (12 atoms, 48 k-points, 384-point k-mesh for the density of states): 19 s on 16 vCPUs (Intel Xeon).", "Our DFT code, r²SCAN+rVV10+SOC single point with density of states (12 atoms, 48 k-points, 384-point k-mesh for the density of states): 47 s on 16 vCPUs (Intel Xeon).", "Together these used 82 vCPU-minutes."]}}